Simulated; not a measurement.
{"formula": "Hf2FePtBi2", "space_group": "I-42d", "property": "magnetic ground state among collinear orders", "method": {"name": "r²SCAN", "program": "dft", "known_error": "On insulators without a U in our tests, it told rightly whether a magnet has a net moment or is an antiferromagnet in 124 of 135, missed measured ordered moments by 0.4 μB on average, and gave an order to 9 of 22 that really have none. Its competing phases and elements may have used any of our builds. Put on one zero, their energies agreed within 0.13 meV per atom in nine of ten, but about one magnetic run in fifty ended in another state."}, "notes": ["The values leave out spin–orbit coupling.", "r²SCAN puts the magnetic metals Cr, Fe and Co too low in energy beside many of their compounds, so one that has been made can seem unstable, most of all where that element is among its competing phases.", "Without spin–orbit coupling, the gap in r²SCAN of a compound of Pb, Bi or Po can be far wider than the real one, as it is in PbTe and Bi₂Te₃."], "values": {"magnetic_order": "none", "kind_of_order_is_decided_in_this_method": true, "net_moment_μB_per_formula_unit": 0.0}, "structure": {"cell": {"a": 6.345, "c": 12.552}, "sites": [["Hf", "8d", 0.2452, 0.25, 0.125], ["Fe", "4a", 0, 0, 0], ["Pt", "4b", 0, 0, 0.5], ["Bi", "8d", 0.773, 0.25, 0.125]], "relaxed_in": "r²SCAN", "starting_structure": "a calculated one from the Open Quantum Materials Database"}, "ground_state": {"method": "r²SCAN", "program": "dft", "energy_above_hull_meV_per_atom": 111}, "notes_on_the_results": {"notes": ["No lower state came from starting with parallel or opposed spins."]}}